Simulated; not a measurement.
{"formula": "KSi2N3", "space_group": "Cmc2_1", "property": "refractive index and optical absorption", "method": {"name": "r²SCAN by independent particles, moved to HSE06's gap, without excitons, local fields, phonons or spin–orbit coupling", "program": "dft", "known_error": "In our tests on 54 crystals with direct gaps over 1.2 eV, it missed the refractive index measured below the gap by 3% on average, while Abbe numbers were about a quarter too high, and absorption near the edge was often only half the measured."}, "notes": ["Coordinates of k are in the reciprocal axes of the conventional cell.", "The remaining notes are on the crystal's structure and ground state.", "The gap in r²SCAN is typically 20 to 30% too narrow, by our tests."], "caution": "The crystal's structure or ground state is in some doubt; see the notes after the results.", "structure": {"cell": {"a": 9.486, "b": 5.659, "c": 5.002}, "sites": [["K", "4a", 0, 0.148, 0], ["Si", "8b", 0.1745, 0.3592, 0.4929], ["N", "4a", 0, 0.3289, 0.5055], ["N", "8b", 0.2385, 0.3811, 0.1578]], "relaxed_in": "r²SCAN", "starting_structure": "a calculated one from the Materials Project"}, "values": {"refractive_index_at_long_wavelengths": 2.0, "electronic_permittivity": 3.98, "refractive_index_at_589_nm": 2.03, "refractive_index_at_589_nm_by_polarisation": {"along a": 2.09, "along b": 1.99, "along c": 2.0}, "birefringence_at_long_wavelengths": 0.08, "birefringence_at_589_nm": 0.091, "abbe_number": 44, "onset_of_direct_absorption_at_1_per_μm_eV": 5.61, "onset_above_band_gap_eV": 0.55, "onset_of_direct_absorption_at_10_per_μm_eV": 6.04, "direct_absorption_at_589_nm_per_μm": 0, "efficiency_of_an_ideal_solar_cell_0.5_μm_thick_by_direct_absorption_percent": 0.0}, "ground_state": {"method": "r²SCAN", "program": "dft", "energy_above_hull_meV_per_atom": 21, "magnetic_order": "none"}, "notes_on_the_results": {"notes": ["Every transition is moved up by 0.80 eV, which makes the least direct gap 5.49 eV, as in HSE06. The band gap in HSE06 is 5.06 eV, and without phonons nothing is absorbed between the two.", "The transition across r²SCAN's least direct gap, at a point near k = (0, 0.6, 0), is weak: its Kane energy 2|p|²/m is 0.03 eV, as a mean over polarisations (0.08 along a, 0.00 along b and 0.00 along c). The first transition at that point whose mean Kane energy is 1 eV or more lies 0.93 eV higher.", "Some polarisation reaches 1 per μm at 5.59 eV, and at 5.91 eV all of them do, a spread of 0.32 eV. By axis, it is first reached at 5.59 eV along a, 5.78 eV along b and 5.91 eV along c.", "Up to 12 eV, the mean ε₂, smoothed by 0.1 eV, has peaks of 5.2 at 9.6 eV and 5.3 at 11.1 eV.", "The onsets share the error of HSE06's gap. In our tests on crystals other than halides to which it gave 4 to 6 eV, HSE06 missed 14 measured band gaps by 0.4 eV on average, nearly always too narrow, and 28 edges of absorption by as much, either way.", "The remaining notes are on the crystal's structure and ground state.", "The crystal lies 21 meV per atom above another structure of this formula, one built by analogy with a form of KSi₂P₃, in space group C2/c."]}, "run_times": {"this_property": ["HSE06 single point with band energies (12 atoms, 48 k-points, bands at 5 k-points): 9 s on 16 vCPUs (AMD EPYC).", "r²SCAN single point with independent-particle optics (12 atoms, 120 k-points, 60-point k-mesh for the optics, 64 bands, k·p interpolation between the k-points): 28 s on 4 vCPUs (Intel Xeon).", "r²SCAN single point with independent-particle optics (12 atoms, 120 k-points, 1 k-point for the optics, 22 empty bands): 17 s on 4 vCPUs (Intel Xeon).", "Together these used 5.4 vCPU-minutes."]}}